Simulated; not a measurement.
{"formula": "Ba2MnZn2As2O2", "space_group": "I4/mmm", "property": "phonon spectrum", "method": {"name": "harmonic phonons by finite displacements in r²SCAN", "program": "The DFT code for the forces and phonopy 4.13 for the interpolation, with our own scripts for the force constants and sums", "known_error": "In our tests on crystals that r²SCAN makes magnetic metals, the highest optical frequency at Γ, without any longitudinal shift, was typically 4% from the measured one and at worst 19% (12 crystals), but it gave a stable ferromagnet (hcp Co) a large imaginary mode in two programs."}, "notes": ["The force constants are from frozen waves at 10 distinct wavevectors, on a superlattice that is at least 11 Å across.", "The electrons are smeared by 0.15 eV, which weakens any anomaly that comes from the Fermi surface.", "The sums over the modes are given whether or not the crystal survives to each temperature, and leave out anharmonicity, thermal expansion, the electrons' part and the spins' part.", "The k-points can move a metal's low modes far: in our tests a denser mesh raised one by half in one metal, and made a large imaginary one real in another.", "An instability that the Fermi surface causes between the calculated wavevectors could be missed, as could a weak one to a uniform strain.", "The Debye temperature is that of a Debye spectrum with the same mean frequency, and can lie far from the usual one, which rests on the sound waves.", "The dispersion's lines are in the reciprocal axes of the conventional cell, and run from Γ up to the wave that doubles the primitive cell.", "Wavevectors q are in the reciprocal axes of the conventional cell.", "The remaining notes are on the crystal's structure and ground state.", "r²SCAN can give a metal moments that are too large, or that the real one lacks, and can choose the wrong order."], "caution": "The crystal's structure or ground state is in some doubt; see the notes after the results.", "structure": {"cell": {"a": 4.223, "c": 19.507}, "sites": [["Ba", "4e", 0, 0, 0.4089], ["Mn", "2a", 0, 0, 0], ["Zn", "4d", 0, 0.5, 0.25], ["As", "4e", 0, 0, 0.1751], ["O", "4c", 0, 0.5, 0]], "relaxed_in": "r²SCAN", "starting_structure": "a calculated one from the Materials Project"}, "values": {"has_imaginary_modes": false, "highest_frequency_cm-1": 444, "optical_frequencies_at_gamma_cm-1": [61, 77, 77, 77, 77, 103, 103, 125, 127, 134, 156, 156, 158, 158, 184, 187, 187, 206, 212, 271, 271, 321, 393, 393], "frequencies_at_zone_boundary_cm-1": {"q = (0, 0, 1)": [44, 44, 45, 45, 47, 60, 94, 94, 98, 98, 121, 126, 142, 157, 157, 157, 157, 183, 187, 187, 214, 220, 271, 271, 352, 393, 393], "q = (1/2, 0, 1/2)": [52, 73, 83, 84, 84, 87, 91, 96, 108, 122, 125, 132, 141, 167, 172, 175, 185, 186, 187, 188, 230, 251, 260, 305, 326, 361, 370], "q = (1/2, 1/2, 0)": [82, 90, 91, 97, 100, 106, 107, 107, 108, 112, 120, 126, 128, 140, 179, 179, 180, 180, 198, 202, 207, 229, 230, 257, 257, 410, 444]}, "dispersion_cm-1": {"(ζ, 0, 0)": {"ζ = 0": [0, 0, 0, 61, 77, 77, 77, 77, 103, 103, 125, 127, 134, 156, 156, 158, 158, 184, 187, 187, 206, 212, 271, 271, 321, 393, 393], "ζ = 1/2": [51, 75, 82, 83, 83, 87, 91, 96, 108, 123, 124, 133, 140, 167, 172, 175, 185, 186, 187, 189, 230, 251, 260, 305, 326, 361, 370], "ζ = 1": [44, 44, 45, 45, 47, 60, 94, 94, 98, 98, 121, 126, 142, 157, 157, 157, 157, 183, 187, 187, 214, 220, 271, 271, 352, 393, 393]}, "(ζ, ζ, 0)": {"ζ = 0": [0, 0, 0, 61, 77, 77, 77, 77, 103, 103, 125, 127, 134, 156, 156, 158, 158, 184, 187, 187, 206, 212, 271, 271, 321, 393, 393], "ζ = 1/4": [50, 61, 66, 87, 89, 94, 100, 110, 112, 114, 119, 121, 133, 170, 175, 176, 182, 187, 193, 202, 208, 219, 256, 283, 316, 352, 399], "ζ = 1/2": [82, 90, 91, 97, 100, 106, 107, 107, 108, 112, 120, 126, 128, 140, 179, 179, 180, 180, 198, 202, 207, 229, 230, 257, 257, 410, 444]}, "(0, 0, ζ)": {"ζ = 0": [0, 0, 0, 61, 77, 77, 77, 77, 103, 103, 125, 127, 134, 156, 156, 158, 158, 184, 187, 187, 206, 212, 271, 271, 321, 393, 393], "ζ = 1/2": [23, 23, 29, 63, 63, 67, 88, 88, 101, 101, 123, 126, 138, 156, 156, 158, 158, 184, 187, 187, 213, 215, 271, 271, 339, 393, 393], "ζ = 1": [44, 44, 45, 45, 47, 60, 94, 94, 98, 98, 121, 126, 142, 157, 157, 157, 157, 183, 187, 187, 214, 220, 271, 271, 352, 393, 393]}}, "density_of_states": {"bin_width_cm-1": 25, "percent_of_modes": [0, 3, 6, 17, 16, 6, 8, 16, 6, 4, 4, 3, 2, 1, 2, 3, 1, 0]}, "mean_frequency_cm-1": 169, "mean_frequency_by_element_cm-1": {"Ba": 101, "Mn": 181, "Zn": 128, "As": 151, "O": 291}, "debye_temperature_of_the_mean_frequency_K": 325, "widest_gap_cm-1": 0, "zero_point_energy_meV_per_atom": 31.5, "vibrational_free_energy_meV_per_atom": {"50 K": 31, "100 K": 27, "200 K": 7, "298 K": -24, "600 K": -160, "1000 K": -400}, "vibrational_entropy_J_per_K_mol_atoms": {"50 K": 3.9, "100 K": 12.1, "200 K": 25.3, "298 K": 34.3, "600 K": 51.1, "1000 K": 63.7}, "isochoric_heat_capacity_J_per_K_mol_atoms": {"50 K": 7.8, "100 K": 15.9, "200 K": 21.6, "298 K": 23.3, "600 K": 24.5, "1000 K": 24.8}, "isochoric_specific_heat_at_298_K_J_per_g_K": 0.327, "mean_on_site_force_constant_N_per_m": {"Ba": 94, "Mn": 124, "Zn": 71, "As": 111, "O": 86}, "rms_displacement_along_one_axis_at_298_K_Å": {"Ba": 0.091, "Mn": 0.104, "Zn": 0.105, "As": 0.09, "O": 0.1}, "rms_displacement_along_one_axis_at_0_K_Å": {"Ba": 0.037, "Mn": 0.047, "Zn": 0.048, "As": 0.042, "O": 0.064}, "rms_displacement_by_axis_at_298_K_Å": {"Ba": {"c": 0.097, "perpendicular to c": 0.088}, "Mn": {"c": 0.147, "perpendicular to c": 0.074}, "Zn": {"c": 0.11, "perpendicular to c": 0.103}, "As": {"c": 0.098, "perpendicular to c": 0.086}, "O": {"c": 0.117, "perpendicular to c": 0.091}}}, "ground_state": {"method": "r²SCAN", "program": "dft", "energy_above_hull_meV_per_atom": 6, "magnetic_order": "antiferromagnetic", "kind_of_order_is_decided_in_this_method": false}, "notes_on_the_results": {"notes": ["The zone's boundary is listed only where a wave doubles the cell. The softest mode there has 44% of its kinetic energy on Zn, 35% on As and 21% on Ba, and moves the atoms mostly perpendicular to c. Zn moves furthest.", "The spectrum has no gap wider than 6 cm⁻¹.", "The forces are those of its calculated antiferromagnetic order at 0 K.", "The remaining notes are on the crystal's structure and ground state.", "The magnetic order is undecided, since the lowest states are too close to rank with confidence."]}, "run_times": {"this_property": ["r²SCAN single point, 60 runs (spin-polarised): from 24 s (18 atoms, 288 k-points) to 7.9 min (72 atoms, 72 k-points) on 16 vCPUs (AMD EPYC), summing to 3.3 h.", "phonopy, phonon spectrum and thermal properties from given force constants (9 atoms): 1 s on 4 vCPUs (AMD EPYC).", "phonopy, phonon density of states from given force constants (9 atoms): 2 s on 4 vCPUs (AMD EPYC).", "phonopy, phonon dispersion from given force constants (9 atoms): 2 s on 4 vCPUs (AMD EPYC).", "Together these used 53 vCPU-hours."]}}